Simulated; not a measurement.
{"formula": "K2LaReO6", "space_group": "Fm-3m", "property": "orbital make-up of the electronic states", "method": {"name": "r²SCAN, with Löwdin's projections of the states", "program": "our DFT code", "known_error": "In our tests on 61 crystals, our DFT code and VASP agreed within 0.05 eV on a centre and 1 point on a share nine times in ten, but another choice of orbitals often changes a share by 10 to 60% of itself, and typically moves a centre by 0.1 eV, or by 0.3 for an early metal's d and 0.7 for a metal's p."}, "notes": ["Our DFT code projects the states on free atoms' orbitals, made orthogonal by Löwdin's method, and our own script averages over energy, so counts and shares are approximate.", "A shell's centre is the mean energy of the middle 80% of its filled states, over all its element's atoms, and its marks are the means around their 10% and 90% points. Its count includes its share of the bonds, so a formally empty shell has one too.", "What a shell has below the lowest energy that is counted, as in the 2s bands of N, O and F, is left out, so its count can be short.", "Energies are from the valence-band top, and states are counted down to −12 eV, or −17 for K 3p. A shell may have gaps between its marks, so its centre is a mean and needn't be a level. Weight in a distant band can pull a mark far out, and the centre too.", "The shares of the highest filled and the lowest empty state are means over any states that are degenerate with them. Those within 0.3 eV can differ, since a flatter band nearby can outweigh that state.", "The rest of the states lies in shells that aren't named, such as most elements' outer s, or in no orbital, as between the atoms. Most metals' empty p shells aren't projected on, so their neighbours' counts and shares take in part of that weight.", "The d shell of La is wide enough to take in part of the neighbours' states, so its weight in the filled states can be too high.", "The f shell of La is empty in the free atom, so its count is mixed in from other states, and its weight in the filled states depends much on the projection.", "These states are calculated without spin–orbit coupling, which would split Re 5d.", "The remaining notes are on the crystal's structure and ground state.", "The gap in r²SCAN is typically 20 to 30% too narrow, by our tests."], "structure": {"cell": {"a": 8.524}, "sites": [["K", "8c", 0.25, 0.25, 0.25], ["La", "4a", 0, 0, 0], ["Re", "4b", 0.5, 0.5, 0.5], ["O", "24e", 0.28, 0, 0]], "relaxed_in": "r²SCAN", "starting_structure": "a calculated one from the Alexandria database"}, "values": {"filled_shells": {"K 3p": {"electrons_per_atom": 6.0, "centre_eV": -12.03, "lower_mark_eV": -12.1, "upper_mark_eV": -12.0}, "La 5d": {"electrons_per_atom": 1.2, "centre_eV": -2.48, "lower_mark_eV": -5.2, "upper_mark_eV": -0.9}, "La 4f": {"electrons_per_atom": 0.2, "centre_eV": -1.53, "lower_mark_eV": -4.2, "upper_mark_eV": -0.4}, "Re 5d": {"electrons_per_atom": 3.7, "centre_eV": -4.64, "lower_mark_eV": -5.2, "upper_mark_eV": -4.4}, "O 2p": {"electrons_per_atom": 4.8, "centre_eV": -1.94, "lower_mark_eV": -4.7, "upper_mark_eV": -0.3}}, "shares_within_0.3_eV_of_the_valence_band_top_percent": {"O 2p": 98, "La 4f": 1, "the rest": 1}, "shares_within_0.3_eV_of_the_conduction_band_bottom_percent": {"Re 5d": 51, "O 2p": 24, "La 5d": 20, "La 4f": 1, "the rest": 4}, "shares_of_the_highest_filled_state_percent": {"O 2p": 99, "the rest": 1}, "shares_of_the_lowest_empty_state_percent": {"Re 5d": 52, "La 5d": 24, "O 2p": 19, "the rest": 5}}, "ground_state": {"method": "r²SCAN", "program": "our DFT code", "energy_above_hull_meV_per_atom": 35, "magnetic_order": "none"}, "notes_on_the_results": {"notes": ["The highest energy at which K 3p holds most of the states is −11.97 eV, and the next band begins 6.40 eV above that."]}, "run_times": {"this_property": ["Our DFT code, r²SCAN single point with density of states (10 atoms, 5×5×5 k-mesh, 11×11×11 k-mesh for the density of states): 9 s on 16 vCPUs (Intel Xeon)."]}}